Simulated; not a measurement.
{"formula": "CaCuP2", "space_group": "Fmm2", "property": "optical response and colour of a metal", "method": {"name": "r²SCAN", "program": "dft", "known_error": "In our tests on 21 metals, its reflectance near 633 nm missed the measured one by 4 percentage points in the median, but by 19 to 28 in copper, TiN and AuAl₂, and in an earlier test by 38 in VN."}, "notes": ["The spectrum is that of independent particles, without local fields or spin–orbit coupling. The free electrons' damping isn't calculated, but taken as 0.1 eV. The transitions between bands are smeared by 0.1 eV, and their lifetimes, which would smooth peaks and dips, are left out.", "r²SCAN puts the filled d bands of Cu too high, so any transitions from them begin too low, in a true metal by some tenths of an eV.", "The lowest plasmon is taken as the first energy at which ε₁ rises through zero with an ε₂ under 2, or under 5 if that zero is sharp. The strongest peak of energy loss can lie far higher. Over 8 eV ε₁ often grazes zero, so the plasmon can be many eV wide, and another zero could have counted. Its energy hasn't been tested against measurement."], "structure": {"cell": {"a": 5.306, "b": 20.73, "c": 5.224}, "sites": [["Ca", "8c", 0, 0.1164, 0], ["Cu", "8b", 0.25, 0.25, 0.2486], ["P", "8c", 0, 0.1813, 0.4987], ["P", "8d", 0.2065, 0, 0.7186]], "relaxed_in": "r²SCAN", "starting_structure": "a calculated one from the Alexandria database"}, "values": {"unscreened_plasma_energy_of_free_electrons_eV": 3.49, "least_unscreened_plasma_energy_over_polarisations_eV": 1.4, "polarisation_of_plasmon_and_onset": "along c", "lowest_plasmon_eV": 16.68, "interband_onset_eV": null, "reflectance_percent": {"450 nm": 33, "550 nm": 36, "633 nm": 39, "650 nm": 39}, "permittivity_at_633_nm": {"ε1": -0.28, "ε2": 6.1}, "dip_in_reflectance": {"wavelength_nm": 490, "reflectance_percent": 30}, "interband_ε2": {"0.5 eV": 31, "0.75 eV": 17, "1 eV": 15, "1.25 eV": 14, "1.5 eV": 12, "2 eV": 5.6, "3 eV": 7.6, "5 eV": 9.6}, "plasmonic_quality_−ε1/ε2_at_633_nm": 0.05, "colour_CIELAB": {"L*": 66, "a*": 3, "b*": 4, "C*": 5}, "sunlight_absorbed_by_an_opaque_piece_percent": 57, "daylight_through_a_10_nm_film_percent": 54, "width_of_hyperbolic_range_eV": 0.36, "absorption_of_a_small_sphere_in_water_um2_per_um3": {"400 to 700 nm": 14, "700 to 1350 nm": 8.8}, "mean_interband_ε2_from_800_to_2500_nm": 16}, "ground_state": {"method": "r²SCAN", "program": "dft", "energy_above_hull_meV_per_atom": 97, "magnetic_order": "none"}, "notes_on_the_results": {"notes": ["A reflectance is a flat surface's at normal incidence, and the colour is that of its mirror reflection in daylight. They and ε are means over polarisations. The film is free-standing, and the sunlight is AM1.5G. The sphere is far smaller than the wavelength, and a value for a range is a mean over photon energy. The dip is the lowest clear local minimum from 390 to 750 nm, and its place is only rough.", "The crystal is so anisotropic that the film is calculated from the whole tensor of ε, and not from its mean. The film's value is the daylight that passes through flat grains which are much wider than the wavelength, averaged over all their orientations, for unpolarised light that falls face on. A single crystal 10 nm thick would pass 49 to 66%, depending on its orientation. A film whose grains are far smaller than its thickness would pass 53%, by Bruggeman's effective medium. We haven't tested either model of the grains against a measured film, and grains of a size between them can give a value outside both.", "The free electrons' plasma energy is 3.49 eV (3.8 along a, 1.4 along b and 4.5 along c). The plasmon is given for light polarised along c, where the crystal conducts best. That polarisation's ε₁ first rises through zero at 2.51 eV, but with an ε₂ of 5.5 that is too damped to count as a plasmon. The lowest zero that is sharp, or has little loss, is the plasmon at 16.68 eV.", "Up to 8 eV, the mean ε₂ of the transitions between bands has a local peak of 14 at 4.4 eV. For light polarised along c, the ε₂ of the transitions between bands is already over 1 at 0.3 eV, the lowest energy that is looked at, so no onset is given. A clear window, in which it stays under 1 just above the plasmon, is looked for only where the plasmon lies under 5 eV.", "At 633 nm, by axis, ε is 3.4 + 3.4i along a, 8.4 + 3.5i along b and −13 + 11i along c. Depending on the polarisation, it reflects 18% along a, 26% along b and 72% along c, a contrast of 54 points.", "Between 0.5 and 5 eV, a small sphere of it in water absorbs with its most prominent peak at 2.37 eV, where its cross-section for each volume is 20 μm² per μm³ and ε is −3.0 + 5.0i for the polarisation that absorbs most. By 5 eV that cross-section has risen further, to 49. The sphere's plasmon needs ε₁ near −3.5 and a small ε₂.", "From 1.89 eV to 2.25 eV the crystal is hyperbolic: ε₁ is negative for one polarisation and positive for another, and in both larger in size than ε₂. The loss matters least at 2.08 eV, where ε is 4.8 + 3.0i along a, 7.9 + 3.6i along b and −9.8 + 8.4i along c. Its lower end is set by the negative ε₁, and just beyond it ε is −14 + 14i along c. Its upper end is set by the negative ε₁, and just beyond it ε is −5.6 + 5.7i along c."]}, "run_times": {"this_property": ["r²SCAN single point with independent-particle optics (8 atoms, 448 k-points, 112-point k-mesh for the optics, 93 bands, k·p interpolation between the k-points): 3.4 min on 4 vCPUs (Intel Xeon)."]}}